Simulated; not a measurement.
{"formula": "MgIrTaO6", "space_group": "P4_2nm", "property": "magnetic ground state among collinear orders", "method": {"name": "r²SCAN", "program": "The DFT code, and the DFT code for spin–orbit coupling, in r²SCAN's locally collinear form", "known_error": "On insulators without a U in our tests, it told rightly whether a magnet has a net moment or is an antiferromagnet in 124 of 135, missed measured ordered moments by 0.4 μB on average, and gave an order to 9 of 22 that really have none. Its competing phases and elements may have used any of our builds. Put on one zero, their energies agreed within 0.13 meV per atom in nine of ten, but about one magnetic run in fifty ended in another state."}, "notes": ["The moments are spins alone, and a site's is that within a sphere whose radius is about 0.4 of its atom's shortest bond. That holds only a third to three quarters of a 4d or 5d ion's spin.", "A label such as O1 counts that element's sites, in the structure's order.", "The values with spin–orbit coupling rest on a further run, with no atom moved and the spins started along c. All the others leave it out.", "The magnetic orders were compared without spin–orbit coupling, which is strong on Ir, and can change which is lowest."], "caution": "Some of these results are doubtful; see the notes after them.", "structure": {"cell": {"a": 4.644, "c": 9.248}, "sites": [["Mg", "2a", 0, 0, 0], ["Ir", "2a", 0, 0, 0.3314], ["Ta", "2a", 0, 0, 0.6642], ["O", "4c", 0.1906, 0.1906, 0.499], ["O", "4c", 0.1993, 0.1993, 0.1725], ["O", "4c", 0.2078, 0.2078, 0.8239]], "relaxed_in": "r²SCAN", "starting_structure": "a calculated one from the Alexandria database"}, "values": {"magnetic_order": "antiferromagnetic", "kind_of_order_is_decided_in_this_method": true, "net_moment_μB_per_formula_unit": 0.0, "site_moments_μB": {"Ir": [0.76, -0.76], "O1": [0.07, -0.07], "O3": [0.15, -0.15]}, "with_spin_orbit": {"sizes_of_spin_moments_μB": {"Ir": 0.66}}, "without_it_on_the_same_k_points": {"sizes_of_spin_moments_μB": {"Ir": 0.77}}, "list_of_orders": [{"order": "the ground state's order (spins opposed in all of the Ir–Ir pairs at 4.64 Å and half at 5.68 Å)", "energy_meV_per_magnetic_atom": -35}, {"order": "spins opposed in half of the Ir–Ir pairs at 4.64 Å and half at 5.68 Å", "energy_meV_per_magnetic_atom": -18.6}, {"order": "spins opposed in none of the Ir–Ir pairs at 4.64 Å and all at 5.68 Å", "energy_meV_per_magnetic_atom": -2.3}, {"order": "spins opposed in none of the Ir–Ir pairs at 4.64 Å and half at 5.68 Å", "energy_meV_per_magnetic_atom": -1.0}, {"order": "parallel spins", "energy_meV_per_magnetic_atom": 0}]}, "ground_state": {"method": "r²SCAN", "program": "The DFT code, and the DFT code for spin–orbit coupling, in r²SCAN's locally collinear form", "energy_above_hull_meV_per_atom": 75}, "notes_on_the_results": {"notes": ["By their coarse meshes of k-points, the list's energies can be several meV off.", "Spins are opposed in all of the Ir–Ir pairs at 4.64 Å and in half at 5.67 Å. The spins form (111) layers 1.5 Å apart, two up and two down.", "This is the lowest state found from eight collinear starts. The list's distances and energies, per Ir, are from rougher runs with fewer k-points, on the structure relaxed from parallel spins. With the two compared states relaxed and with the full k-points, this state lies 35 meV per Ir below parallel spins. The list leaves out further states, from −29 up.", "Without a U, the gap in r²SCAN of a compound with moments on an open d shell can be several times too narrow.", "By the formula's charges, its Ir has four 5d electrons, and in an octahedron spin–orbit coupling usually leaves such an ion with no moment (J = 0). So the real crystal may well have no moments on Ir, and no order of them. In our tests K₂OsBr₆ and Ba₂YIrO₆ kept their moments even with the coupling, though both are really non-magnetic (Warzanowski et al., doi:10.1103/PhysRevB.108.125120, 2023; and Hammerath et al., arXiv:1707.06027, 2017).", "The two runs' gaps are 0.45 eV with the coupling and 0.45 eV without it. The gap with the coupling is given as it stands, so its difference from the ground state's own gap includes the change of PAW data.", "With spin–orbit coupling, Ir's spin density can point many ways within each atom, and r²SCAN has no unique form for that. The run with it takes the locally collinear form, which follows the spin's direction at each point. The gap and Ir's spin can depend strongly on that choice, and on the code. The projected form, which is the DFT code's default and takes only the spin along one axis, tends to give narrower gaps, and the multicollinear form wider ones. None is known to be the most accurate.", "The integral of the spin density's size, whatever its direction, is 1.61 μB per formula unit with the coupling and 1.82 without it."]}}